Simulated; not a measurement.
{"formula": "ZnSiP2", "space_group": "I-42d", "property": "relaxed structure and ground state", "method": {"name": "rev-vdW-DF2", "program": "VASP 6.6.1", "in_general": "The crystal is relaxed with density functional theory in VASP, a plane-wave PAW code, using rev-vdW-DF2, a nonlocal van der Waals functional, with spin. DFT starts from a learned potential's guess (PET-MAD or PET-OMat) where that lies near the starting structure, and from the starting structure too where the guess goes far. A few collinear magnetic orders are tried wherever a moment survives, and the relaxation keeps the starting symmetry unless such an order lowers it. All this is at 0 K, for perfectly ordered crystals, without zero-point energy, spin–orbit coupling or a Hubbard U. VASP gives the energies, forces and stresses, and our own optimiser moves the atoms and the cell, with the stress corrected for the finite cutoff."}, "values": {"volume_Å3_per_atom": 19.1, "density_g_per_cm3": 3.38, "formation_energy_eV_per_atom": -0.328, "band_gap_eV": 1.31, "least_direct_gap_eV": 1.31, "magnetic_order": "none"}, "structure": {"cell": {"a": 5.394, "c": 10.504}, "sites": [["Zn", "4a", 0, 0, 0], ["Si", "4b", 0, 0, 0.5], ["P", "8d", 0.2661, 0.25, 0.125]], "relaxed_in": "rev-vdW-DF2", "starting_structure": "a calculated one from the Open Quantum Materials Database", "before_relaxation": {"space_group": "I-42d", "cell": {"a": 5.412, "c": 10.493}, "sites": [["Zn", "4a", 0, 0, 0], ["Si", "4b", 0, 0, 0.5], ["P", "8d", 0.2675, 0.25, 0.125]]}}, "notes_on_the_results": {"notes": ["Relaxed ZnSiP₂: space group I-42d, 8 atoms in the primitive cell, 19.10 Å³ per atom, 3.38 g/cm³", "Neighbours: Zn has 4 P at 2.37 Å [ZnP₄ tetrahedron]. Si has 4 P at 2.27 Å [SiP₄ tetrahedron]. P has 2 Si at 2.27 Å and 2 Zn at 2.37 Å. The shortest Zn–Zn distance is 3.76 Å, Zn–Si 3.76 Å and Si–Si 3.76 Å.", "Formation energy: −0.328 eV per atom, from hcp Zn (space group P6_3/mmc), Si (space group Fd-3m) and black P (space group Cmce; measured enthalpies start from red P or else from white P, which lies higher).", "Magnetism: no moments survive from a start with parallel spins.", "Band gap (rev-vdW-DF2): 1.31 eV, direct, at Γ."]}, "run_times": {"this_calculation": ["VASP, rev-vdW-DF2 single point, 2 runs (8 atoms): 26 s (147 k-points) and 32 s (32 k-points, spin-polarised, light settings) on 16 vCPUs (Intel Xeon).", "The learned potential PET-OMat, finite-difference Hessian to precondition DFT's relaxation (8 atoms): 11 s on 4 vCPUs (AMD EPYC).", "VASP, rev-vdW-DF2 relaxation (8 atoms, 32 k-points, 3 steps): 47 s on 16 vCPUs (AMD EPYC).", "VASP, rev-vdW-DF2 single point with band energies (8 atoms, 75 k-points, bands at 72 k-points): 48 s on 16 vCPUs (Intel Xeon).", "Together these used 42 vCPU-minutes."]}}